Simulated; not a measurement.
{"formula": "NbNi6Al", "space_group": "P-6m2", "property": "Bader charges", "method": {"name": "r²SCAN, with Bader's analysis of the density", "program": "our DFT code", "known_error": "In our tests on over 100 crystals, our DFT code's and VASP's mean charges of an element differed by 0.01 e in the median, and by about 0.3 e at most, in perchlorates, where our DFT code's match a calculation with all the electrons."}, "notes": ["A Bader charge is not an oxidation state: in a salt it's usually smaller, and in an alloy it also counts how the atoms share the space.", "Our own script averages the atoms' charges, and gives any maximum of the density on a bond between two like atoms of a non-metal or metalloid to those atoms.", "Electrons between the atoms, as in an electride, count as an atom's unless the density has a maximum there."], "values": {"mean_charges_e": {"Nb": 1.25, "Ni": -0.55, "Al": 2.03}, "mean_basin_volumes_Å3": {"Nb": 12.1, "Ni": 12.4, "Al": 5.3}}, "structure": {"cell": {"a": 5.07, "c": 4.133}, "sites": [["Nb", "1a", 0, 0, 0], ["Ni", "3j", 0.5036, 0.4964, 0], ["Ni", "3k", 0.8273, 0.1727, 0.5], ["Al", "1d", "1/3", "2/3", 0.5]], "relaxed_in": "r²SCAN", "starting_structure": "a calculated one from the Alexandria database"}, "ground_state": {"method": "r²SCAN", "program": "our DFT code", "energy_above_hull_meV_per_atom": 52, "magnetic_order": "none"}, "notes_on_the_results": {"notes": ["The remaining notes are on the crystal's structure and ground state.", "The crystal lies 52 meV per atom above another structure of this formula, one from Alexandria in space group P4/mmm."]}, "run_times": {"this_property": ["Our DFT code, r²SCAN single point with Bader charges (8 atoms, 1,200 k-points): 36 s on 4 vCPUs (AMD EPYC)."]}}